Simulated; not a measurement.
{"formula": "Ti2Cr4Ge3C3", "space_group": "C2/c", "property": "Bader charges", "method": {"name": "r²SCAN, with Bader's analysis of the density", "program": "our DFT code", "known_error": "In our tests on over 100 crystals, our DFT code's and VASP's mean charges of an element differed by 0.01 e in the median, and by about 0.3 e at most, in perchlorates, where our DFT code's match a calculation with all the electrons."}, "notes": ["A Bader charge is not an oxidation state: in a salt it's usually smaller, and in an alloy it also counts how the atoms share the space.", "Our own script averages the atoms' charges, and gives any maximum of the density on a bond between two like atoms of a non-metal or metalloid to those atoms.", "Electrons between the atoms, as in an electride, count as an atom's unless the density has a maximum there.", "The remaining notes are on the crystal's structure and ground state.", "r²SCAN puts the magnetic metals Cr, Fe and Co too low in energy beside many of their compounds, so one that has been made can seem unstable, most of all where that element is among its competing phases.", "r²SCAN can give a metal moments that are too large, or that the real one lacks, and can choose the wrong order."], "structure": {"cell": {"a": 9.062, "b": 5.23, "c": 12.547, "beta": 103.98}, "sites": [["Ti", "8f", 0.0503, 0.0828, 0.9026], ["Cr", "8f", 0.1116, 0.4155, 0.0845], ["Cr", "8f", 0.2226, 0.417, 0.4154], ["Ge", "4e", 0, 0.5519, 0.25], ["Ge", "8f", 0.1824, 0.099, 0.2496], ["C", "4c", 0.25, 0.25, 0], ["C", "8f", 0.0839, 0.2517, 0.4999]], "relaxed_in": "r²SCAN", "starting_structure": "a calculated one from the Open Quantum Materials Database"}, "values": {"mean_charges_e": {"Ti": 1.57, "Cr": 1.05, "Ge": -0.75, "C": -1.69}, "mean_basin_volumes_Å3": {"Ti": 8.9, "Cr": 9.4, "Ge": 18.6, "C": 11.0}}, "ground_state": {"method": "r²SCAN", "program": "our DFT code", "energy_above_hull_meV_per_atom": 4, "magnetic_order": "antiferromagnetic"}, "run_times": {"this_property": ["Our DFT code, r²SCAN single point with Bader charges (24 atoms, 300 k-points, spin-polarised): 3.9 min on 16 vCPUs (AMD EPYC)."]}}